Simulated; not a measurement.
{"formula": "RbCoAsO4", "space_group": "R-3", "property": "magnetic ground state among collinear orders", "method": {"name": "r²SCAN+U (U = 2.3 eV on Co)", "program": "dft", "known_error": "On oxides and halides with a U in our tests, it told rightly whether a magnet has a net moment or is an antiferromagnet in 158 of 184, missed measured ordered moments by 0.3 μB on average, and gave an order to 10 of 11 that really have none. Its competing phases and elements may have used any of our builds. Put on one zero, their energies agreed within 0.13 meV per atom in nine of ten, but about one magnetic run in fifty ended in another state."}, "notes": ["The moments are spins alone, and a site's is that within a sphere whose radius is about 0.4 of its atom's shortest bond.", "A label such as O2 counts that element's sites, in the structure's order.", "In our tests on oxides, the gap in r²SCAN with a U missed measured ones by 0.5 eV on average, and was about as often too wide as too narrow."], "caution": "Some of these results are doubtful; see the notes after them.", "structure": {"cell": {"a": 5.077, "c": 29.722}, "sites": [["Rb", "6c", 0, 0, 0.2107], ["Co", "6c", 0, 0, 0.3353], ["As", "6c", 0, 0, 0.0585], ["O", "6c", 0, 0, 0.1148], ["O", "18f", 0.0062, 0.3235, 0.9596]], "relaxed_in": "r²SCAN+U (U = 2.3 eV on Co)", "starting_structure": "a guess, made by putting other elements into another crystal's structure, and relaxing or resizing it with learned potentials"}, "values": {"magnetic_order": "antiferromagnetic", "kind_of_order_is_decided_in_this_method": true, "net_moment_μB_per_formula_unit": 0.0, "site_moments_μB": {"Co": [2.62, -2.62], "O2": [0.05, -0.05, 0.0]}, "list_of_orders": [{"order": "the ground state's order (spins opposed in 1/3 of the Co–Co pairs at 2.93 Å, all at 5.86 Å and all at 9.79 Å)", "energy_meV_per_magnetic_atom": -0.9}, {"order": "spins opposed in 1/3 of the Co–Co pairs at 2.93 Å, all at 5.86 Å and none at 9.79 Å", "energy_meV_per_magnetic_atom": -0.9}, {"order": "spins opposed in none of the Co–Co pairs at 2.93 Å, none at 5.86 Å and all at 9.79 Å", "energy_meV_per_magnetic_atom": 0.0}, {"order": "parallel spins", "energy_meV_per_magnetic_atom": 0}, {"order": "spins opposed in all of the Co–Co pairs at 2.93 Å, all at 5.86 Å and all at 9.79 Å", "energy_meV_per_magnetic_atom": 7.3}]}, "ground_state": {"method": "r²SCAN+U", "program": "dft", "energy_above_hull_meV_per_atom": 0}, "notes_on_the_results": {"notes": ["By their coarse meshes of k-points, the list's energies can be several meV off.", "Spins are opposed in 1/3 of the Co–Co pairs at 2.93 Å. The spins form (012) layers 1.4 to 2.8 Å apart, two up and two down.", "This is the lowest state found from ten collinear starts. The list's distances and energies, per Co, are from rougher runs with fewer k-points, on the structure relaxed from parallel spins. With the full k-points, and relaxed only where that promised a gain, this state lies 0.9 meV per Co below parallel spins. Relaxing this order promised next to no gain, so its structure is the one to which the parallel start relaxed. The list leaves out further states, from +0.9 up.", "The electrons with a U may settle in several states, and this is the lowest that a search found in this cell."]}}